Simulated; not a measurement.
{"formula": "TeI4", "space_group": "I4_1/amd", "property": "the gap, split-off energies, and Rashba and valley splittings of an insulator", "method": {"name": "a study of the band edges with spin–orbit coupling, starting from the crystal as relaxed in r²SCAN+rVV10", "program": "dft", "settings": {"functional": "r2SCAN"}, "run_in": "r²SCAN with spin–orbit coupling", "as_run": ["The DFT code calculated the crystal again in r²SCAN with spin–orbit coupling, self-consistently and with no atom moved."], "in_general": "The DFT code finds the band edges self-consistently with spin–orbit coupling, on the ground state's structure. A Rashba or other linear coefficient is half the slope at which the spins' branches part, from where time reversal joins them. In r²SCAN, split-off energies lie typically 5% under the measurements in Carrier and Wei (arXiv:cond-mat/0403409). One giant Rashba splitting matches Sakano's photoemission (arXiv:1205.3005). The gaps are too narrow. The DFT code gives the levels and spins. Our own scripts take their differences and slopes, and take the crystal field out of a split-off energy by Hopfield's model."}, "notes": ["The DFT code calculated the crystal again in r²SCAN with spin–orbit coupling, self-consistently and with no atom moved.", "The crystal has an inversion, which with time reversal keeps every level twofold, so no band's spins are split."], "values": {"band_gap_with_spin–orbit_coupling_in_r²SCAN_in_eV": 1.46, "split-off_energy_of_the_valence_edge_in_r²SCAN_in_eV": null, "spin_splitting_at_the_valence_edge_in_r²SCAN_in_meV": 0, "linear_coefficient_of_the_valence_edge's_spin_splitting_in_r²SCAN_in_eV_Å": 0, "share_of_Rashba's_pattern_in_the_valence_edge's_spins_in_r²SCAN_in_%": 0, "share_of_the_valence_edge's_spins_on_one_axis_in_r²SCAN_in_%": null, "overall_share_of_the_valence_edge's_spins_on_one_axis_in_r²SCAN_in_%": null, "split-off_energy_of_the_conduction_edge_in_r²SCAN_in_eV": null, "spin_splitting_at_the_conduction_edge_in_r²SCAN_in_meV": 0, "linear_coefficient_of_the_conduction_edge's_spin_splitting_in_r²SCAN_in_eV_Å": 0, "share_of_Rashba's_pattern_in_the_conduction_edge's_spins_in_r²SCAN_in_%": 0, "share_of_the_conduction_edge's_spins_on_one_axis_in_r²SCAN_in_%": null, "overall_share_of_the_conduction_edge's_spins_on_one_axis_in_r²SCAN_in_%": null, "valley_splitting_of_the_valence_edge_in_r²SCAN_in_meV": 0}, "structure": {"origin_choice": 2, "cell": {"a": 16.895, "c": 11.79}, "sites": [["Te", "16h", 0, 0.1106, 0.229], ["I", "16h", 0, 0.12, 0.5051], ["I", "16h", 0, 0.1261, -0.005], ["I", "32i", 0.1237, 0.0015, 0.2399]], "relaxed_in": "r²SCAN+rVV10", "starting_structure": "a calculated one from the Materials Project"}, "notes_on_the_results": {"notes": ["Band gap with the coupling: 1.46 eV, indirect, from Γ to a point near k = (0.04, 0, 0.54), against 1.77 eV without it. At the conduction edge's k-point the direct gap is only 75 meV wider. Here k is in the reciprocal axes of the conventional cell.", "Without the coupling, neither edge is a threefold level that lies clear of the other bands, so no split-off energy is given."]}, "run_times": {"this_calculation": ["r²SCAN single point (40 atoms, 2×2×2 k-mesh): 31 s on 4 vCPUs (AMD EPYC).", "r²SCAN single point (40 atoms, 45 k-points): 18 s on 16 vCPUs (AMD EPYC).", "r²SCAN single point with band energies, 5 runs (40 atoms, 2×2×2 k-mesh): from 26 s (bands at 15 k-points) to 81 s (bands at 45 k-points) on 16 vCPUs, summing to 4.3 min.", "r²SCAN+SOC single point with band energies (40 atoms, 2×2×2 k-mesh, with a search for the band edges over many further k-points): 89 s on 16 vCPUs (AMD EPYC).", "Together these used 99 vCPU-minutes."]}}